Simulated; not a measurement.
{"formula": "Zn4MnO5", "space_group": "P3m1", "property": "electric field gradients and quadrupole couplings", "method": {"name": "r²SCAN+U (U = 1.7 eV on Mn)", "program": "dft", "known_error": "In our tests on 74 crystals, none a known magnet or with a U, 83 quadrupole couplings lay typically 10% from the measured ones, but small ones can be far off, and in four salts with nearly degenerate d orbitals Fe's Mössbauer splittings were mostly 1.6 to 3 times too large."}, "notes": ["The gradients are for atoms at rest. Vzz is the tensor's principal value of largest size. A coupling is the size of eQVzz/h, for the isotope's tabulated quadrupole moment Q (Stone, IAEA, INDC(NDS)-0833, 2021). A site's number counts its element's sites in the structure's order.", "The gradients are those of the magnetic state, whose order, uneven filling of the orbitals or slight distortion can give a site a gradient or an asymmetry that the structure's symmetry forbids. Where it makes a site's atoms differ, the largest is given. An NQR line leaves out the hyperfine field of that order, which would split it.", "The remaining notes are on the crystal's structure and ground state.", "A non-collinear magnetic order, of which none was calculated, may be lower.", "In our tests on oxides of divalent Mn or Ni, the gap in r²SCAN with a U was mostly too narrow, by up to 1.8 eV.", "r²SCAN+U can choose the wrong magnetic order, or give one to a crystal that really has none."], "caution": "Some of these results are doubtful; see the notes after them.", "values": {"sites": {"Zn1": {"Vzz_1e21_V_per_m2": 0.6, "asymmetry": 0.46, "isotope": "67Zn", "quadrupole_coupling_size_MHz": 1.77, "highest_NQR_line_MHz": 0.513}, "Zn2": {"Vzz_1e21_V_per_m2": 0.27, "asymmetry": 0.28, "isotope": "67Zn", "quadrupole_coupling_size_MHz": 0.791, "highest_NQR_line_MHz": 0.234}, "Zn3": {"Vzz_1e21_V_per_m2": 0.26, "asymmetry": 0.27, "isotope": "67Zn", "quadrupole_coupling_size_MHz": 0.772, "highest_NQR_line_MHz": 0.228}, "Zn4": {"Vzz_1e21_V_per_m2": -0.101, "asymmetry": 0.35, "isotope": "67Zn", "quadrupole_coupling_size_MHz": 0.298, "highest_NQR_line_MHz": 0.087}, "Zn5": {"Vzz_1e21_V_per_m2": 0.38, "asymmetry": 0.93, "isotope": "67Zn", "quadrupole_coupling_size_MHz": 1.13, "highest_NQR_line_MHz": 0.302}, "Zn6": {"Vzz_1e21_V_per_m2": 0.27, "asymmetry": 0.37, "isotope": "67Zn", "quadrupole_coupling_size_MHz": 0.783, "highest_NQR_line_MHz": 0.229}, "Zn7": {"Vzz_1e21_V_per_m2": 0.27, "asymmetry": 0.26, "isotope": "67Zn", "quadrupole_coupling_size_MHz": 0.783, "highest_NQR_line_MHz": 0.232}, "Zn8": {"Vzz_1e21_V_per_m2": 0.26, "asymmetry": 0.29, "isotope": "67Zn", "quadrupole_coupling_size_MHz": 0.755, "highest_NQR_line_MHz": 0.223}, "Mn1": {"Vzz_1e21_V_per_m2": -1.03, "asymmetry": 0.41, "Vzz_axis": "at 12° to its shortest bond (to O)", "isotope": "55Mn", "quadrupole_coupling_size_MHz": 8.23, "highest_NQR_line_MHz": 2.4}, "Mn2": {"Vzz_1e21_V_per_m2": -1.04, "asymmetry": 0.4, "Vzz_axis": "at 14° to its shortest bond (to O)", "isotope": "55Mn", "quadrupole_coupling_size_MHz": 8.28, "highest_NQR_line_MHz": 2.41}, "O1": {"Vzz_1e21_V_per_m2": -0.3, "asymmetry": 0.28, "isotope": "17O", "quadrupole_coupling_size_MHz": 0.185, "highest_NQR_line_MHz": 0.055}, "O2": {"Vzz_1e21_V_per_m2": -0.3, "asymmetry": 0.27, "isotope": "17O", "quadrupole_coupling_size_MHz": 0.186, "highest_NQR_line_MHz": 0.055}, "O3": {"Vzz_1e21_V_per_m2": -0.26, "asymmetry": 0.3, "isotope": "17O", "quadrupole_coupling_size_MHz": 0.164, "highest_NQR_line_MHz": 0.048}, "O4": {"Vzz_1e21_V_per_m2": 2.59, "asymmetry": 0.06, "isotope": "17O", "quadrupole_coupling_size_MHz": 1.6, "highest_NQR_line_MHz": 0.481}, "O5": {"Vzz_1e21_V_per_m2": 2.55, "asymmetry": 0.06, "isotope": "17O", "quadrupole_coupling_size_MHz": 1.58, "highest_NQR_line_MHz": 0.474}, "O6": {"Vzz_1e21_V_per_m2": -0.34, "asymmetry": 0.39, "isotope": "17O", "quadrupole_coupling_size_MHz": 0.208, "highest_NQR_line_MHz": 0.061}, "O7": {"Vzz_1e21_V_per_m2": -0.3, "asymmetry": 0.27, "isotope": "17O", "quadrupole_coupling_size_MHz": 0.186, "highest_NQR_line_MHz": 0.055}, "O8": {"Vzz_1e21_V_per_m2": -0.3, "asymmetry": 0.27, "isotope": "17O", "quadrupole_coupling_size_MHz": 0.185, "highest_NQR_line_MHz": 0.055}, "O9": {"Vzz_1e21_V_per_m2": -2.01, "asymmetry": 0.05, "isotope": "17O", "quadrupole_coupling_size_MHz": 1.25, "highest_NQR_line_MHz": 0.374}, "O10": {"Vzz_1e21_V_per_m2": -2.04, "asymmetry": 0.08, "isotope": "17O", "quadrupole_coupling_size_MHz": 1.26, "highest_NQR_line_MHz": 0.379}}}, "structure": {"cell": {"a": 3.252, "c": 26.411}, "sites": [["Zn", "1a", 0, 0, 0], ["Zn", "1a", 0, 0, 0.1965], ["Zn", "1a", 0, 0, 0.3929], ["Zn", "1a", 0, 0, 0.5893], ["Zn", "1a", 0, 0, 0.7946], ["Zn", "1b", "1/3", "2/3", 0.0982], ["Zn", "1b", "1/3", "2/3", 0.2947], ["Zn", "1b", "1/3", "2/3", 0.4912], ["Mn", "1b", "1/3", "2/3", 0.6917], ["Mn", "1b", "1/3", "2/3", 0.897], ["O", "1a", 0, 0, 0.1216], ["O", "1a", 0, 0, 0.3181], ["O", "1a", 0, 0, 0.5145], ["O", "1a", 0, 0, 0.7201], ["O", "1a", 0, 0, 0.9254], ["O", "1b", "1/3", "2/3", 0.0234], ["O", "1b", "1/3", "2/3", 0.2199], ["O", "1b", "1/3", "2/3", 0.4163], ["O", "1b", "1/3", "2/3", 0.6131], ["O", "1b", "1/3", "2/3", 0.8184]], "relaxed_in": "r²SCAN+U (U = 1.7 eV on Mn)", "starting_structure": "a calculated one from the Materials Project"}, "ground_state": {"method": "r²SCAN+U", "program": "dft", "energy_above_hull_meV_per_atom": 8, "magnetic_order": "antiferromagnetic"}, "notes_on_the_results": {"notes": ["By Löwdin's projections, Mn1's d orbitals hold 5.29 electrons, and dxy + dx²−y² − (dxz + dyz)/2 − dz² is −0.01, with z along the axis of Vzz; Mn2's d orbitals hold 5.29 electrons, and dxy + dx²−y² − (dxz + dyz)/2 − dz² is −0.01, with z along the axis of Vzz. These counts move charge from anions to cations, so they compare only between sites with like neighbours, and to about 0.03 electron. A positive imbalance makes Vzz more positive, but uneven p orbitals, which aren't counted, often outweigh it.", "Where the asymmetry is near 1, Vzz's sign and axis say little.", "The remaining notes are on the crystal's structure and ground state.", "In its magnetic order, a distortion shifts atoms by up to 0.05 Å, which is averaged out in the structure that is given."]}, "run_times": {"this_property": ["r²SCAN+U single point with electric field gradients (80 atoms, 72 k-points, spin-polarised): 19 min on 16 vCPUs (AMD EPYC).", "r²SCAN+U single point (80 atoms, 72 k-points, spin-polarised): 5.7 min on 32 vCPUs (AMD EPYC).", "Together these used 8.2 vCPU-hours."]}}